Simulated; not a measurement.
{"formula": "Sr2GeSe4", "space_group": "Ama2", "property": "point defect", "of": {"defect": "Sr vacancy", "site": ["Sr", "4b", 0.25, 0.1921, 0.4456]}, "method": {"name": "HSE06 supercell at one k-point, with the atoms held where r²SCAN+rVV10 left them after a search in PBEsol, and corrected for its size", "program": "VASP 6.6.1, with our DFT code for the band gap and the permittivities, and pydefect 0.10.1 for the correction", "known_error": "This sort of defect wasn't checked systematically, but donors' levels deeper than 0.1 eV were 0.3 eV from measured ones on average, and anion vacancies' 0.5 eV; it binds localised holes less deeply than our study in r²SCAN, by up to 2 eV in the widest gaps."}, "notes": ["Charges from +4 to −2 were calculated, in a supercell of 56 atoms whose images lie 12.7 Å apart. There, at one mean-value k-point, away from Γ, VASP relaxed 52 defect structures with PBEsol, and then, with r²SCAN+rVV10, the best at each charge that the defect held. A relaxation stops, often at its first step in the second functional, once it is predicted to gain under 4 meV more in the first or 8 meV in the second, and that gain is counted. One that runs out of steps may have up to 50 meV left. The size correction (after Kumagai and Oba) uses a static permittivity of 10.8 to 11.2 by axis. Of two sites it is on the one that is lowest at a charge of −2, by 0.15 eV in PBEsol. Its other charges were started only there, and on another site its levels may differ.", "Only the nearest neighbours are listed, so longer bonds may be left out.", "The remaining notes are on the crystal's structure and ground state.", "The gap in r²SCAN+rVV10 is typically 20 to 30% too narrow, by our tests."], "caution": "Some of these results are doubtful; see the notes after them.", "values": {"host_band_gap_eV": 2.7, "stable_charges": null, "transition_levels": [{"charges": "+2/0", "above_valence_band_eV": null, "below_conduction_band_eV": null}, {"charges": "0/-2", "above_valence_band_eV": 0.85, "below_conduction_band_eV": 1.85}]}, "structure": {"cell": {"a": 10.277, "b": 10.537, "c": 7.426}, "sites": [["Sr", "4a", 0, 0, 0], ["Sr", "4b", 0.25, 0.1921, 0.4456], ["Ge", "4b", 0.25, 0.2749, 0.9635], ["Se", "4b", 0.25, 0.0763, 0.8119], ["Se", "4b", 0.25, 0.4312, 0.7342], ["Se", "8c", 0.0605, 0.2828, 0.1435]], "relaxed_in": "r²SCAN+rVV10", "starting_structure": "a measured one from the Crystallography Open Database"}, "ground_state": {"method": "r²SCAN+rVV10", "program": "our DFT code", "energy_above_hull_meV_per_atom": 0, "magnetic_order": "none"}, "notes_on_the_results": {"notes": ["VASP then ran HSE06 on five of the defect's structures and on the perfect cell, with the atoms held. Those are the states that were stable in r²SCAN or might become so, and the hybrid hasn't tested any other charge. The valence-band top is the perfect cell's highest level, moved by r²SCAN's step from its k-point to the true top, and the gap of 2.7 eV is HSE06's by our DFT code.", "As the Fermi level rises through the gap, the defect's charge seems to go from +2 to 0, then −2. (+2/0) isn't settled: at a charge of +1, its electron might trap itself in so polar a crystal, and no distortion that would trap it was calculated. Whatever that state's energy, the charges +2 and 0 cross 0.59 eV above the valence-band top and 2.11 eV below the conduction-band bottom. The charge of 0 may not be stable at all, since the state at a charge of +1 may lie lower. (0/−2) lies 0.85 eV above the valence-band top and 1.85 eV below the conduction-band bottom. It takes more than one electron at once (negative U), and there the charge −1 lies 0.20 eV higher.", "Counting from the valence-band top, the study from r²SCAN+rVV10's energies, in the same gap, has (+2/0) unsettled at 0.54 eV; (0/−1) unsettled at 0.56 eV; (−1/−2) at 0.99 eV. That study's energy at a charge of −1 isn't plain r²SCAN's, whose self-interaction tends to spread a carrier. The trapped hole's energy is taken from its orbital, as calculated in the same structure without that carrier.", "At a charge of −2, its 7 nearest Se (at first 2.98 to 3.52 Å away) move by up to 0.3 Å outwards and 0.3 Å inwards. At a charge of 0, one Se atom nearby moves 1.5 Å, and then has 1 Se at 2.43 Å and 1 Ge at 2.51 Å. At a charge of +2, one Se atom nearby moves 3.3 Å, into the empty site, and then has 2 Se at 2.34 to 2.40 Å.", "With self-interaction taken out, the study in r²SCAN traps a hole 0.99 eV from the valence-band top, at a charge of −1. Methods can differ by half an eV or more on such a carrier, even on one structure.", "At a charge of +4, +2, +1 and 0 at least one starting structure didn't settle, or rearranged the whole cell, and is left out. At a charge of 0 or above, the vacancy's holes can bond the anions around it in many ways. So further starting structures brought those anions together, or moved one towards the empty site. The most promising new structures, if any, were also relaxed in r²SCAN+rVV10, and count where it finds them clearly lower. A still lower one isn't ruled out.", "HSE06 often makes so wide a gap too narrow, by a few tenths of an eV or, in the widest, by over 2 eV, so levels may lie further from one edge or both than is given, and one just inside the true gap may be missed."]}, "run_times": {"this_property": ["Our DFT code, r²SCAN single point, 2 runs (14 atoms): 21 s (32 k-points) and 46 s (96 k-points) on 4 vCPUs (Intel Xeon Platinum 8488C).", "Our DFT code, r²SCAN single point with band energies (14 atoms, 32 k-points, bands at 54 k-points): 19 s on 16 vCPUs (AMD EPYC).", "Our DFT code, r²SCAN single point with band energies, 2 runs (14 atoms): 19 s (32 k-points, bands at 8 k-points) and 31 s (63 k-points, bands at 4 k-points) on 4 vCPUs (AMD EPYC).", "Our DFT code, HSE06 single point with band energies (14 atoms, 32 k-points, bands at 1 k-point): 2.8 min on 16 vCPUs (AMD EPYC).", "Our DFT code, r²SCAN DFPT Γ-point phonons, permittivity and Born charges with their ground state (14 atoms, 48 k-points, further k-points of its own for the field's response): 1.7 min on 16 vCPUs (AMD EPYC).", "pydefect, finite-size charge corrections, 59 runs: 2 to 4 s each on 4 vCPUs (AMD EPYC), summing to 2.4 min.", "Its runs, timed or not, include those on the perfect crystal, and the semilocal search for the defect's structures."]}}